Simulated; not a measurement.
{"formula": "CuAlO2", "space_group": "R-3m", "property": "point defect", "of": {"defect": "interstitial O"}, "method": {"name": "r²SCAN supercell at one k-point, searched from several starting structures in PBEsol, relaxed in VASP, given its energies by single points in our DFT code, corrected for its size, and set against HSE06's band edges", "program": "VASP 6.6.1 for the supercells' structures, with our DFT code for their energies, our DFT code for the band edges and the permittivity, and pydefect 0.10.1 for the correction", "known_error": "This sort of defect wasn't checked systematically, but donors' levels deeper than 0.1 eV were 0.4 eV from measured ones on average, and anion vacancies' 0.6 eV; formation energies were 0.5 eV off for Schottky and Frenkel pairs, nearly all in halides, and a like calculation of neutral oxygen vacancies was 0.8 eV off. All those tests but the oxygen vacancies' had VASP's energies for the supercells, and not our DFT code's. The cells weren't relaxed again in our DFT code, which would usually change the energies only slightly."}, "notes": ["Charges from +2 to −2 were calculated, in a supercell of 80 atoms whose images lie 9.9 Å apart. There, at one mean-value k-point, away from Γ, VASP relaxed 16 defect structures with PBEsol, and then, with r²SCAN, the best at each charge that the defect held. A relaxation stops, often at its first step in the second functional, once it is predicted to gain under 4 meV more in the first or 8 meV in the second, and that gain is counted. One that runs out of steps may have up to 50 meV left. The size correction (after Kumagai and Oba) uses a static permittivity of 6.7 to 10.2 by axis.", "Each charge's spin was chosen in PBEsol, at a k-point that splits degenerate levels, so a higher one may be the true one. Only its likeliest places were calculated, so a lower one may have been missed. Only the nearest neighbours are listed, so longer bonds may be left out. HSE06 often makes so wide a gap too narrow, by a few tenths of an eV or, in the widest, by over 2 eV, so levels may lie further from one edge or both than is given, and one just inside the true gap may be missed. The edges' error also passes into the formation energies of charged states, and of those with a shallow or localised carrier.", "The remaining notes are on the crystal's structure and ground state.", "r²SCAN puts Cu's and Ag's filled d levels too high, so such a compound's gap is typically 0.8 to 1.5 eV too narrow, and can close."], "values": {"host_band_gap_eV": 3.48, "stable_charges": null, "transition_levels": [{"charges": "+1/0", "above_valence_band_eV": null, "below_conduction_band_eV": null}, {"charges": "0/-1", "above_valence_band_eV": null, "below_conduction_band_eV": null}, {"charges": "-1/-2", "above_valence_band_eV": 2.6, "below_conduction_band_eV": 0.88}], "formation_energy_with_fermi_level_at_valence_band_top_eV": {"+1": null, "0": null, "-1": 4.06, "-2": 6.66}, "formation_energy_with_fermi_level_in_mid_gap_eV": null, "growth_for_these_energies": {"favours_the_defect": "most", "chemical_potentials_from_elements_at_0_K_eV": {"O": -1.33}, "in_equilibrium_with": ["solid Al₂O₃ from the Materials Project", "solid CuO from the Materials Project"]}, "opposite_growth": {"chemical_potentials_from_elements_at_0_K_eV": {"O": -1.76}, "in_equilibrium_with": ["elemental Cu", "solid Al₂O₃ from the Materials Project"], "adds_to_formation_energy_eV": 0.43}, "unpaired_electrons": {"+1": 1, "0": 2, "-1": 1, "-2": 0}}, "structure": {"cell": {"a": 2.845, "c": 16.943}, "sites": [["Cu", "3a", 0, 0, 0], ["Al", "3b", 0, 0, 0.5], ["O", "6c", 0, 0, 0.1098]], "relaxed_in": "r²SCAN", "starting_structure": "a calculated one from the Materials Project"}, "ground_state": {"method": "r²SCAN", "program": "our DFT code", "energy_above_hull_meV_per_atom": 0, "magnetic_order": "none"}, "notes_on_the_results": {"notes": ["Aligned by the mean electrostatic potential, HSE06's valence-band top lies 0.87 eV below r²SCAN's, and its conduction-band bottom 0.35 eV above r²SCAN's, whose gap is 2.26 eV with the supercell's settings. Unless it is said below, a deep level stays put while those edges move, so its depth changes by that edge's shift.", "The formation energies and levels are from single points in our DFT code with r²SCAN, at the same k-point, on the structures that VASP relaxed: the perfect cell's and the defect's at charges of +2, +1, 0, −1 and −2, and also as the trapped hole distorts it. The elements' energies are our DFT code's too, as the chemical potentials are. The structures, the spins, the orbitals that decide which states count and the relaxation that follows a capture are VASP's. So are r²SCAN's own gap and band edges above.", "At a charge of −2, it has 1 Al at 1.86 Å and 3 Cu at 1.93 Å. At a charge of −1, with one unpaired electron and 68% of the atoms' spin on two Cu and one O, it has 3 Cu at 1.87 to 1.94 Å and 1 Al at 2.01 Å. At a charge of 0, with two unpaired electrons and 76% of the atoms' spin on one O and three Cu, it has 3 Cu at 1.86 Å. At a charge of +1, with one unpaired electron and 66% of the atoms' spin on three Cu and one O, it has 3 Cu at 1.82 to 1.85 Å.", "From its element at 0 K, whatever else that would form, it costs 1.33 eV less.", "The following capture's numbers are only for information, and aren't settled, since the energy of one of its two charges isn't. At a charge of −1 the defect can capture a hole from the valence-band top, which frees 2.10 eV. The atoms then move, by 2.3 amu^½ Å in mass-weighted distance, and give 0.43 eV to phonons, so the emission peaks at 1.67 eV. Of that relaxation, 0.15 eV is the correction for the cell's size, mostly for the ions' polarisation beyond it. The motion and its forces are only those within the cell. By the forces that set off that motion, the phonons' mean energy is 45 meV. That makes the band 0.33 eV wide at half its height in the cold, and 0.39 eV at 300 K. The classical barrier to capture and the Huang–Rhys factor are too sensitive to the small forces that were left on the initial structure to be given. Any error in HSE06's gap passes into these energies. Stiff modes rule the phonons' mean energy, so a Huang–Rhys factor made from it would be a lower bound. In our tests in GaN, this method's emission peaks were 0.15 to 0.9 eV too low.", "This method gives each carrier all of its band edge's move from r²SCAN to HSE06, or none of it, though a carrier may really take a part. Carriers that several atoms near the defect share are given none, which may leave the calculated state too low at a charge of +2, +1, 0 and −1. Carriers in a wide orbital are given all of it, which raises the calculated state by 1.7 eV at a charge of +2, and may be too much. So the energy at a charge of +2, +1 or 0 turns on that, and isn't settled. That leaves the list of stable charges, the formation energy in mid-gap and the levels (+1/0) and (0/−1) unsettled.", "These numbers aren't settled, and are only for information. The charges that came out stable are +1, 0, −1 and −2. With the Fermi level at the valence-band top, the formation energy came out at 2.59 eV at a charge of +2, 1.04 eV at +1 and 1.96 eV at 0. Counted from the valence-band top, the runs put the level (+1/0) at 0.92 eV and the level (0/−1) at 2.10 eV. In mid-gap the formation energy came out at 1.96 eV.", "O₂ is taken as no richer than at 1000 K and 1 bar, and all else is at 0 K. With the Fermi level less than 0.15 eV below the conduction-band bottom its energy is below zero, so it would form until it had pushed the Fermi level back."]}, "run_times": {"this_property": ["Our DFT code, r²SCAN single point, 8 runs: from 4 s (4 atoms, 256 k-points) to 53 s (81 atoms, 1 k-point, spin-polarised) on 4 vCPUs (Intel Xeon), summing to 4.2 min.", "Our DFT code, HSE06 single point with band energies (4 atoms, 256 k-points, bands at 5 k-points): 23 s on 16 vCPUs (AMD EPYC).", "Our DFT code, r²SCAN single point with band energies, 2 runs (4 atoms, 500 k-points): 5 s (bands at 4 k-points) and 5 s (bands at 30 k-points) on 4 vCPUs.", "Our DFT code, r²SCAN DFPT Γ-point phonons, permittivity and Born charges with their ground state (4 atoms, 400 k-points, further k-points of its own for the field's response): 13 s on 4 vCPUs (AMD EPYC).", "pydefect, finite-size charge corrections, 23 runs: 2 to 4 s each on 4 vCPUs, summing to 53 s.", "Its runs, timed or not, include those on the perfect crystal, and any on an element, but not those behind its hull of competing phases."]}}